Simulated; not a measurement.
{"material": "amorphous SiO₂/largely crystalline HfO₂ with an oxide layer of 75% Dy and 25% Na", "family": "dipole layers between amorphous silica and largely crystalline hafnia", "design": {"dopant": "Na", "codopant": "Dy", "share": 75}, "added_cations_1e14_per_cm2": {"Dy": 5.44, "Na": 1.81}, "method": "Learned potentials made this structure. NEP89 quenched the two films, and PET-MAD relaxed them, and then, with every mass set to 25 u, melted the middle of the stack at 5000 K, held it at 3200 K for 4.5 ps, cooled it to 1400 K in 9 ps and then to 100 K, and relaxed it. r²SCAN in our DFT code at 500 eV (PAW, Γ point, dipole correction) then relaxed it for up to 12 steps, towards 0.12 eV/Å. Atoms tagged 0 stayed where the potentials put them, and those tagged 2 moved as one body. The undoped stacks' and crystalline oxides' values were calculated beforehand in our DFT code, with the same PAW files. A threshold shift is the vacuum step of a blank, which is the same stack with a layer of HfO₂, less this stack's. The learned potential is poor for open 4f shells, so it melted Y in place of Dy, and only the DFT relaxation tells the two apart. There Dy is trivalent, with its 4f electrons held in the core, so their levels are left out of the gap.", "check_against_measurements": "This method missed its check: for six elements, differences between mean shifts were 0.32 V off, where 0.25 was allowed and predicting no change gives 0.44. That supports a large change's direction, and not its size. The other quantities are unchecked. Measured with Dy alone, in other stacks: about −0.25 V from a 1 nm cap, of which an unknown share reached the interface (Van Elshocht et al., Journal of Vacuum Science and Technology B 27, 209, 2009). No measured shift was compared for Na.", "limits": "There is no silicon channel, gate metal or fixed charge, and the layer was put at the interface by hand. The potentials have no explicit long-range electrostatics. PET-MAD's energies favour large dipoles more than r²SCAN's do, so it probably exaggerates differences between layers. The slab's free faces can set its gap. The melt's height is fixed by an assumed volume for each oxide, which the added thickness mostly repeats.", "note": "This is one small glass. Its step scatters from glass to glass by 0.6 to 1.2 V, depending on the layer, so only the mean of many is a prediction. A state's shares are as our DFT code divides it among the atoms, and another division would give other shares.", "caution": "Some of these results are doubtful; see the notes after them.", "zero_of_the_shifts": "The blank only adds HfO₂ to HfO₂, which should shift nothing, yet its vacuum step lies 0.26 ± 0.05 V from that of the stack with no layer, for an unknown cause. So the zero of these shifts is unsure by about that much, and those from the blank were mostly more negative than the measured ones.", "threshold_shift_of_all_cells_V": {"mean": -0.84, "standard_error": 0.089, "cells": 127, "mean_from_the_stack_with_no_layer": -0.579}, "r2SCAN": {"vacuum_step_hafnia_less_silica_eV": -0.734, "slab_gap_eV": 4.288, "highest_filled_state_shares": {"O": 0.95, "Si": 0.01, "Hf": 0.02, "Dy": 0.02, "Na": 0.0}, "lowest_empty_state_shares": {"O": 0.4, "Si": 0.0, "Hf": 0.6, "Dy": 0.0, "Na": 0.0}, "threshold_shift_V": -1.088, "largest_force_left_eV_per_angstrom": 0.088, "dopants": {"Dy": {"effective_coordination_number": 5.02, "oxygen_bond_angstrom": 2.253, "share_of_its_oxygens_on_Si": 0.5, "share_of_its_oxygens_on_Hf": 0.5}, "Na": {"effective_coordination_number": 4.25, "oxygen_bond_angstrom": 2.381, "share_of_its_oxygens_on_Si": 0.8, "share_of_its_oxygens_on_Hf": 0.2}}, "Si_O_Si_bridges": 42, "oxygens_on_one_Si": 12, "O_O_bonds": 0}, "structure_from_the_learned_potentials": {"cell_angstrom": [10.5, 10.5, 29.0], "elements": "O O Si O O O O O O Si Si Si Si O O Si O Si O O O Si Si O O Si O O Si O O O O Si O Si Si O O Si O O O O O O O O Si O O O Si O O O O Si Si Si Si O Si Si O O O O O Si O O Hf O O Hf O Hf Hf O O O Hf Hf O O Hf O Hf O Hf O O O Hf O Hf O O O O O Hf O O O O O O O O O O O O O O O O Hf O O Hf Hf O O O Hf O O Hf Hf O O O Hf O O Hf Hf O Hf Hf Hf O O O Dy O Dy Dy O O Na O Na O Dy O Dy Dy O", "tags": "110010010100100011101110111010101001111001101001011001010110000100111010212121212121211122222212111112212222111211112111111211222211222212212122111111111111111111", "positions_angstrom": [[1.304, 4.452, 12.009], [4.347, 8.536, 9.929], [0.344, 5.976, 6.253], [9.718, 9.804, 5.441], [5.087, 2.586, 10.423], [4.152, 6.838, 7.94], [7.251, 0.693, 5.326], [7.732, 5.37, 11.942], [0.529, 8.757, 7.56], [6.941, 9.201, 11.137], [0.458, 9.596, 8.932], [3.5, 6.407, 6.513], [2.927, 4.373, 11.801], [6.832, 5.11, 6.803], [0.654, 3.058, 7.984], [5.507, 4.121, 6.671], [6.921, 10.177, 9.827], [9.859, 9.118, 11.724], [8.055, 5.67, 9.212], [6.113, 8.684, 7.945], [3.753, 5.176, 12.884], [4.882, 4.066, 9.702], [7.192, 6.006, 10.543], [4.323, 5.068, 6.056], [0.856, 2.292, 13.495], [3.137, 9.3, 10.692], [5.384, 2.349, 15.603], [5.189, 3.599, 8.179], [1.117, 2.047, 9.144], [5.562, 2.706, 5.799], [6.996, 7.605, 10.767], [8.28, 10.356, 7.529], [7.189, 3.008, 13.435], [6.818, 10.139, 8.212], [4.544, 0.043, 5.409], [3.626, 1.88, 10.617], [4.769, 3.725, 16.203], [5.712, 9.628, 12.105], [9.853, 9.162, 10.038], [5.759, 1.071, 5.963], [3.595, 9.379, 7.56], [3.13, 2.696, 11.954], [5.801, 5.252, 10.247], [9.48, 6.137, 7.182], [3.612, 0.331, 10.947], [8.721, 3.647, 7.533], [3.735, 7.748, 5.551], [1.824, 9.208, 9.806], [0.486, 8.895, 5.926], [0.582, 2.28, 10.649], [9.973, 7.703, 12.468], [1.92, 6.02, 6.73], [4.563, 8.34, 8.364], [9.374, 3.342, 12.134], [1.916, 9.595, 5.481], [3.4, 4.574, 10.227], [0.292, 7.362, 5.356], [4.473, 9.22, 13.102], [8.206, 4.142, 12.926], [8.717, 0.44, 6.057], [3.476, 9.358, 5.931], [0.119, 4.393, 5.774], [10.071, 3.192, 6.768], [0.458, 3.04, 12.089], [9.642, 1.796, 6.056], [0.574, 0.648, 8.556], [3.185, 8.672, 12.198], [2.734, 2.068, 9.275], [3.37, 4.292, 15.607], [8.234, 5.179, 7.67], [8.265, 9.6, 11.993], [5.866, 0.78, 7.559], [6.622, 5.874, 22.148], [8.291, 5.861, 17.993], [4.873, 6.988, 21.857], [6.79, 7.329, 17.833], [6.621, 4.502, 23.62], [4.686, 4.635, 19.491], [1.374, 3.211, 23.248], [8.802, 8.396, 18.12], [3.124, 4.502, 23.619], [6.647, 0.449, 19.998], [8.373, 8.461, 23.244], [8.481, 9.684, 16.241], [1.376, 9.716, 21.661], [10.102, 9.674, 15.183], [8.439, 4.458, 19.477], [10.108, 3.149, 19.701], [3.122, 5.874, 22.145], [3.122, 9.752, 23.62], [10.123, 0.628, 22.144], [10.123, 4.504, 23.62], [3.123, 2.061, 23.674], [6.623, 7.311, 23.673], [1.518, 9.752, 19.558], [1.374, 4.466, 21.664], [10.181, 6.781, 17.868], [1.456, 5.65, 17.995], [6.664, 8.318, 19.619], [4.969, 6.292, 18.198], [1.068, 8.162, 18.442], [8.371, 4.466, 21.665], [8.373, 3.21, 23.247], [10.117, 5.724, 19.903], [10.123, 2.063, 23.672], [3.122, 7.31, 23.67], [4.873, 1.739, 21.857], [10.123, 7.314, 23.672], [8.134, 3.12, 18.026], [1.21, 0.636, 18.179], [3.408, 8.618, 19.256], [8.371, 9.716, 21.66], [7.309, 0.494, 15.33], [10.104, 0.046, 20.07], [5.964, 9.159, 17.401], [3.142, 0.516, 19.982], [8.372, 6.99, 21.856], [3.08, 5.764, 19.99], [6.591, 5.142, 20.008], [2.897, 1.805, 18.154], [3.25, 7.37, 16.213], [3.046, 3.21, 19.692], [9.95, 1.965, 18.02], [6.622, 0.625, 22.147], [2.4, 1.552, 15.94], [1.272, 3.143, 17.777], [10.122, 9.754, 23.613], [1.374, 8.461, 23.244], [4.872, 9.712, 21.663], [1.374, 1.742, 21.857], [8.25, 9.769, 19.564], [1.337, 4.324, 19.526], [4.874, 4.464, 21.662], [6.624, 2.061, 23.673], [6.624, 9.752, 23.619], [4.873, 8.458, 23.246], [10.43, 6.527, 15.986], [8.373, 1.742, 21.856], [3.122, 0.625, 22.148], [2.955, 7.052, 18.069], [1.372, 6.991, 21.855], [5.047, 9.812, 19.305], [10.122, 5.876, 22.148], [4.874, 3.21, 23.246], [7.696, 7.828, 15.852], [4.464, 0.604, 17.818], [8.734, 4.818, 14.311], [7.656, 3.095, 15.719], [8.641, 0.411, 17.886], [9.19, 6.994, 14.37], [1.389, 0.2, 14.216], [4.585, 3.455, 17.804], [5.066, 8.185, 14.154], [5.015, 2.482, 13.296], [3.854, 10.483, 13.942], [8.458, 0.997, 13.188], [0.32, 10.236, 12.374], [5.168, 0.097, 15.821], [5.897, 4.849, 15.809], [1.32, 3.357, 15.546], [4.336, 6.239, 14.745], [9.8, 2.436, 16.07]]}, "structure_after_r2SCAN": {"cell_angstrom": [10.5, 10.5, 29.0], "elements": "O O Si O O O O O O Si Si Si Si O O Si O Si O O O Si Si O O Si O O Si O O O O Si O Si Si O O Si O O O O O O O O Si O O O Si O O O O Si Si Si Si O Si Si O O O O O Si O O Hf O O Hf O Hf Hf O O O Hf Hf O O Hf O Hf O Hf O O O Hf O Hf O O O O O Hf O O O O O O O O O O O O O O O O Hf O O Hf Hf O O O Hf O O Hf Hf O O O Hf O O Hf Hf O Hf Hf Hf O O O Dy O Dy Dy O O Na O Na O Dy O Dy Dy O", "tags": "110010010100100011101110111010101001111001101001011001010110000100111010212121212121211122222212111112212222111211112111111211222211222212212122111111111111111111", "positions_angstrom": [[1.254, 4.539, 11.831], [4.332, 8.555, 9.918], [0.344, 5.976, 6.253], [9.718, 9.804, 5.441], [5.051, 2.567, 10.426], [4.152, 6.838, 7.94], [7.251, 0.693, 5.326], [7.716, 5.54, 11.968], [0.529, 8.757, 7.56], [6.884, 9.24, 11.121], [0.458, 9.596, 8.932], [3.5, 6.407, 6.513], [2.871, 4.426, 11.658], [6.832, 5.11, 6.803], [0.654, 3.058, 7.984], [5.507, 4.121, 6.671], [6.893, 10.222, 9.82], [9.818, 9.141, 11.652], [8.027, 5.707, 9.198], [6.113, 8.684, 7.945], [3.709, 5.293, 12.667], [4.88, 4.047, 9.693], [7.155, 6.061, 10.518], [4.323, 5.068, 6.056], [0.648, 2.43, 13.358], [3.094, 9.282, 10.669], [5.212, 2.447, 15.281], [5.189, 3.599, 8.179], [1.137, 2.037, 9.104], [5.562, 2.706, 5.799], [6.902, 7.649, 10.71], [8.28, 10.356, 7.529], [7.169, 2.993, 13.154], [6.818, 10.139, 8.212], [4.544, 0.043, 5.409], [3.573, 1.878, 10.574], [4.579, 3.819, 15.871], [5.646, 9.681, 12.064], [9.792, 9.193, 9.975], [5.759, 1.071, 5.963], [3.595, 9.379, 7.56], [3.048, 2.75, 11.868], [5.819, 5.194, 10.283], [9.48, 6.137, 7.182], [3.512, 0.332, 10.921], [8.721, 3.647, 7.533], [3.735, 7.748, 5.551], [1.787, 9.145, 9.792], [0.486, 8.895, 5.926], [0.604, 2.271, 10.592], [9.949, 7.695, 12.31], [1.92, 6.02, 6.73], [4.563, 8.34, 8.364], [9.318, 3.518, 11.797], [1.916, 9.595, 5.481], [3.38, 4.573, 10.093], [0.292, 7.362, 5.356], [4.378, 9.294, 13.04], [8.181, 4.153, 12.749], [8.717, 0.44, 6.057], [3.476, 9.358, 5.931], [0.119, 4.393, 5.774], [10.071, 3.192, 6.768], [0.381, 3.151, 11.928], [9.642, 1.796, 6.056], [0.574, 0.648, 8.556], [3.155, 8.624, 12.153], [2.751, 2.05, 9.19], [3.163, 4.41, 15.333], [8.234, 5.179, 7.67], [8.216, 9.585, 11.98], [5.866, 0.78, 7.559], [6.359, 5.972, 21.774], [8.05, 5.898, 17.603], [4.61, 7.086, 21.482], [6.553, 7.377, 17.492], [6.357, 4.599, 23.246], [4.434, 4.748, 19.116], [1.111, 3.309, 22.874], [8.558, 8.445, 17.796], [2.861, 4.6, 23.244], [6.388, 0.518, 19.639], [8.11, 8.559, 22.869], [8.322, 9.74, 15.926], [1.112, 9.814, 21.287], [9.986, 9.889, 14.994], [8.183, 4.532, 19.124], [9.857, 3.236, 19.419], [2.858, 5.972, 21.771], [2.859, 9.849, 23.246], [9.86, 0.726, 21.77], [9.86, 4.602, 23.246], [2.86, 2.159, 23.3], [6.36, 7.409, 23.298], [1.279, 9.824, 19.192], [1.111, 4.563, 21.29], [9.919, 6.842, 17.511], [1.186, 5.679, 17.592], [6.406, 8.362, 19.287], [4.681, 6.388, 17.788], [0.792, 8.201, 18.144], [8.108, 4.564, 21.291], [8.11, 3.308, 22.873], [9.862, 5.813, 19.528], [9.86, 2.161, 23.298], [2.859, 7.408, 23.296], [4.61, 1.837, 21.483], [9.86, 7.412, 23.297], [7.889, 3.139, 17.749], [1.006, 0.658, 17.778], [3.136, 8.723, 18.854], [8.108, 9.813, 21.286], [7.184, 0.622, 15.049], [9.843, 0.215, 19.666], [5.758, 9.217, 17.089], [2.877, 0.602, 19.625], [8.109, 7.088, 21.482], [2.808, 5.866, 19.611], [6.338, 5.281, 19.62], [2.693, 1.889, 17.816], [2.843, 7.466, 15.846], [2.825, 3.321, 19.346], [9.737, 1.958, 17.807], [6.359, 0.723, 21.773], [2.234, 1.776, 15.704], [1.007, 3.177, 17.532], [9.859, 9.852, 23.239], [1.111, 8.559, 22.87], [4.609, 9.81, 21.288], [1.111, 1.84, 21.483], [7.978, 9.832, 19.209], [1.088, 4.407, 19.185], [4.611, 4.561, 21.288], [6.36, 2.159, 23.299], [6.36, 9.85, 23.244], [4.61, 8.556, 22.872], [10.204, 6.617, 15.633], [8.109, 1.84, 21.482], [2.859, 0.723, 21.774], [2.653, 7.128, 17.703], [1.109, 7.089, 21.481], [4.803, 9.864, 18.96], [9.859, 5.974, 21.774], [4.611, 3.308, 22.872], [7.524, 7.892, 15.512], [4.271, 0.694, 17.503], [8.743, 4.699, 14.172], [7.498, 3.047, 15.482], [8.355, 0.465, 17.557], [8.909, 6.924, 14.04], [1.286, 0.374, 14.128], [4.401, 3.533, 17.472], [4.972, 8.352, 14.169], [5.051, 2.481, 13.011], [3.697, 10.584, 13.772], [8.579, 1.042, 13.069], [0.262, 10.282, 12.265], [5.065, 0.203, 15.561], [5.705, 4.951, 15.487], [1.044, 3.572, 15.364], [4.128, 6.359, 14.528], [9.625, 2.429, 15.857]]}, "notes_on_the_results": {"known_limit": "Where our DFT code holds a lanthanide's 4f shell in the core, it uses pslibrary's PAW files with an added f projector. That projector was set by agreement with VASP, so a repeat in VASP isn't wholly independent. "}, "run_times": ["melt and quench of 2 cells with the learned potential PET-MAD, 64 runs (162 atoms): 2,286 to 7,151 s each on 4 vCPUs (AMD EPYC, Intel Xeon).", "r²SCAN relaxation in our DFT code, 127 runs (162 atoms): 120 to 1,140 s each on 16 vCPUs (AMD EPYC, Intel Xeon).", "HSE06 single point in our DFT code, 4 runs (162 atoms): 818 to 1,476 s each on 16 vCPUs (Intel Xeon)."]}